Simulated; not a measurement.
{"formula": "SrSn4", "space_group": "Cmcm", "property": "optical response and colour of a metal", "method": {"name": "r²SCAN", "program": "dft", "known_error": "In our tests on 21 metals, its reflectance near 633 nm missed the measured one by 4 percentage points in the median, but by 19 to 28 in copper, TiN and AuAl₂, and in an earlier test by 38 in VN."}, "notes": ["The spectrum is that of independent particles, without local fields or spin–orbit coupling. The free electrons' damping isn't calculated, but taken as 0.1 eV. The transitions between bands are smeared by 0.1 eV, and their lifetimes, which would smooth peaks and dips, are left out.", "A reflectance is a flat surface's at normal incidence, and the colour is that of its mirror reflection in daylight. They and ε are means over polarisations. The film is free-standing and has that mean ε, and the sunlight is AM1.5G. The sphere is far smaller than the wavelength, and a value for a range is a mean over photon energy.", "The lowest plasmon is taken as the first energy at which ε₁ rises through zero with an ε₂ under 2, or under 5 if that zero is sharp. The strongest peak of energy loss can lie far higher. Over 8 eV ε₁ often grazes zero, so the plasmon can be many eV wide, and another zero could have counted. Its energy hasn't been tested against measurement.", "The remaining notes are on the crystal's structure and ground state.", "r²SCAN puts grey tin, the reference for Sn, about 0.1 eV per atom too far below white tin, the metal (against the real difference in Mehl et al., arXiv:2010.07168). So a metal's formation energy can be about 0.1 eV too high for each Sn atom, as our fit to measured intermetallics also finds, with a wide scatter. That changes its energy above the hull only where elemental Sn is a competing phase."], "structure": {"cell": {"a": 4.616, "b": 17.553, "c": 7.158}, "sites": [["Sr", "4c", 0, 0.3877, 0.25], ["Sn", "4a", 0, 0, 0], ["Sn", "4c", 0, 0.5893, 0.25], ["Sn", "8f", 0, 0.1957, 0.0472]], "relaxed_in": "r²SCAN", "starting_structure": "a measured one from the Crystallography Open Database"}, "values": {"unscreened_plasma_energy_of_free_electrons_eV": 5.47, "least_unscreened_plasma_energy_over_polarisations_eV": 4.85, "polarisation_of_plasmon_and_onset": "along a", "lowest_plasmon_eV": 13.34, "interband_onset_eV": null, "reflectance_percent": {"450 nm": 71, "550 nm": 75, "633 nm": 77, "650 nm": 77}, "permittivity_at_633_nm": {"ε1": -22, "ε2": 20}, "interband_ε2": {"0.5 eV": 138, "0.75 eV": 79, "1 eV": 54, "1.25 eV": 41, "1.5 eV": 31, "2 eV": 19, "3 eV": 9.8, "5 eV": 4.4}, "plasmonic_quality_−ε1/ε2_at_633_nm": 1.1, "colour_CIELAB": {"L*": 89, "a*": 0, "b*": 3, "C*": 3}, "sunlight_absorbed_by_an_opaque_piece_percent": 23, "daylight_through_a_10_nm_film_percent": 21, "width_of_hyperbolic_range_eV": 0.0, "absorption_of_a_small_sphere_in_water_um2_per_um3": {"400 to 700 nm": 12, "700 to 1350 nm": 2.8}, "mean_interband_ε2_from_800_to_2500_nm": 62}, "ground_state": {"method": "r²SCAN", "program": "dft", "energy_above_hull_meV_per_atom": 69, "magnetic_order": "none"}, "notes_on_the_results": {"notes": ["The free electrons' plasma energy is 5.47 eV (6.3 along a, 5.2 along b and 4.8 along c). The plasmon is given for light polarised along a, where the crystal conducts best. With the transitions between bands, the lowest plasmon lies at 13.34 eV, where that polarisation's ε₁ rises through zero and ε₂, with the free electrons' part, is 0.17.", "For light polarised along a, the ε₂ of the transitions between bands is already over 1 at 0.3 eV, the lowest energy that is looked at, so no onset is given. A clear window, in which it stays under 1 just above the plasmon, is looked for only where the plasmon lies under 5 eV.", "At 633 nm, by axis, ε is −27 + 15i along a, −28 + 21i along b and −10 + 24i along c. Depending on the polarisation, it reflects 84% along a, 81% along b and 65% along c, a contrast of 18 points by the unrounded values.", "The absorption of a small sphere of it in water has no strong, clear peak between 0.5 and 5 eV, but rises to 122 μm² per μm³ by 5 eV. The sphere's plasmon needs ε₁ near −3.5 and a small ε₂."]}, "run_times": {"this_property": ["r²SCAN single point with independent-particle optics (10 atoms, 200 k-points, 89 empty bands): 44 min on 4 vCPUs (AMD EPYC)."]}}